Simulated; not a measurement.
{"formula": "Ru3Al2Si3", "space_group": "P-1", "property": "point defect", "of": {"defect": "interstitial Si"}, "method": {"name": "HSE06 supercell at one k-point, with the atoms held where r²SCAN left them after a search in PBEsol, and corrected for its size", "program": "VASP 6.6.1, with our DFT code for the band gap and the permittivities, and pydefect 0.10.1 for the correction"}, "notes": ["Charges from +4 to 0 were calculated, in a supercell of 80 atoms whose images lie 10.5 Å apart. There, at one mean-value k-point, away from Γ, VASP relaxed 20 defect structures with PBEsol, and then, with r²SCAN, the best at each charge that the defect held. A relaxation stops, often at its first step in the second functional, once it is predicted to gain under 4 meV more in the first or 8 meV in the second, and that gain is counted. One that runs out of steps may have up to 50 meV left. The size correction (after Kumagai and Oba) uses a static permittivity of 35 to 43 by axis, from our DFT code's perturbation theory with r²SCAN. That functional gives this crystal a direct gap of only 0.19 eV, so the permittivity is a rough one, from a coarse k-mesh that avoids the points of high symmetry.", "Each charge's spin was chosen at a k-point that splits degenerate levels, and in PBEsol unless another came close there, so a higher one may be the true one. Only its likeliest places were calculated, so a lower one may have been missed. Only the nearest neighbours are listed, so longer bonds may be left out.", "The remaining notes are on the crystal's structure and ground state.", "In an intermetallic compound, boride, carbide or silicide of a transition metal, the gap in r²SCAN can be too wide as well as too narrow."], "caution": "Some of these results are doubtful; see the notes after them.", "structure": {"cell": {"a": 4.756, "b": 6.635, "c": 7.817, "alpha": 102.7, "beta": 106.35, "gamma": 100.59}, "sites": [["Ru", "2i", 0.0399, 0.2886, 0.4217], ["Ru", "2i", 0.1372, 0.32, 0.0571], ["Ru", "2i", 0.3683, 0.0269, 0.2343], ["Al", "2i", 0.048, 0.643, 0.2681], ["Al", "2i", 0.4219, 0.6749, 0.0592], ["Si", "2i", 0.1891, 0.9771, 0.8884], ["Si", "2i", 0.2657, 0.0253, 0.5227], ["Si", "2i", 0.4589, 0.5848, 0.6484]], "relaxed_in": "r²SCAN", "starting_structure": "a guess, made by putting other elements into another crystal's structure, and relaxing or resizing it with learned potentials"}, "values": {"host_band_gap_eV": 0.6, "stable_charges": null, "transition_levels": [{"charges": "+2/0", "above_valence_band_eV": null, "below_conduction_band_eV": null}]}, "ground_state": {"method": "r²SCAN", "program": "our DFT code", "energy_above_hull_meV_per_atom": 0, "magnetic_order": "none"}, "notes_on_the_results": {"notes": ["VASP then ran HSE06 on five of the defect's structures and on the perfect cell, with the atoms held. Those are the states that were stable in r²SCAN or might become so, and the hybrid hasn't tested any other charge. The valence-band top is the perfect cell's highest level, moved by r²SCAN's step from its k-point to the true top, and the gap of 0.6 eV is HSE06's by our DFT code.", "The study in r²SCAN has these doubts. At a charge of +4, but for the move of the valence-band top to HSE06's, holes are bound hardly more deeply than in the perfect crystal, if at all, and may lie on the host. So that charge isn't counted. Whether a charge more positive than +2 is stable isn't known, since that turns on an energy that this method can't give. The hybrid ran only on its structures, so a level beside a charge of +4 isn't settled here either.", "A carrier that is widely spread in r²SCAN isn't shown to be localised in the hybrid. In so small a cell its exchange with itself and the size correction then make its level too deep, so that isn't settled.", "A charge of +3 or +4 isn't counted, since its last carriers may belong to the host, and stay near the defect only in so small a cell. But it may be a real state of the defect.", "As the Fermi level rises through the gap, the defect's charge seems to go from +4 to +3, then +2, then 0. (+4/+3) isn't settled, and came out 0.12 eV above the valence-band top and 0.49 eV below the conduction-band bottom. (+3/+2) isn't settled, and came out 0.14 eV above the valence-band top and 0.46 eV below the conduction-band bottom. (+2/0) isn't settled, and came out 0.29 eV above the valence-band top and 0.32 eV below the conduction-band bottom. It takes more than one electron at once, but there the charge +1 lies 0.02 eV higher, so near that a negative U isn't shown. No negative state was found to be stable in the gap.", "Counting from the valence-band top, the study from r²SCAN's energies, in the same gap, has (+4/+2) at 0.17 eV; (+2/0) at 0.50 eV. Not all of that study's levels are settled.", "At a charge of +2, it has 3 Si at 2.31 to 2.57 Å, 5 Ru at 2.37 to 2.71 Å and 2 Al at 2.44 to 2.69 Å, and one Al atom has moved 1.3 Å away from it. At a charge of +3, with one unpaired electron and 66% of the atoms' spin on four Ru, it has 3 Si at 2.32 to 2.57 Å, 5 Ru at 2.36 to 2.72 Å and 2 Al at 2.43 to 2.70 Å, and one Al atom has moved 1.3 Å away from it. At a charge of 0, it has 3 Si at 2.31 to 2.60 Å, 4 Ru at 2.37 to 2.58 Å and 2 Al at 2.46 to 2.65 Å, and one Al atom has moved 1.2 Å away from it. At a charge of +4, it has 5 Ru at 2.34 to 2.76 Å, 3 Si at 2.36 to 2.59 Å and 2 Al at 2.42 to 2.70 Å, and one Al atom has moved 1.3 Å away from it.", "This method has missed carriers that trap themselves on low-spin Co in its oxides, so it may miss one on Ru here, and a level near a band edge may in truth be deeper. No run was made at a negative charge, since the search stops where PBEsol shows no level of the defect's own for more electrons, so such a state isn't ruled out. That near the valence-band top, and at so high a charge, (+4/+3), (+3/+2) and (+2/0) may not lie in the gap at all, given the error of the correction for the cell's size."], "on_the_method": {"known_error": "This sort of defect wasn't checked systematically, but donors' levels deeper than 0.1 eV were 0.3 eV from measured ones on average, and anion vacancies' 0.5 eV."}}, "run_times": {"this_property": ["Our DFT code, r²SCAN single point (16 atoms, 45 k-points): 10 s on 4 vCPUs (AMD EPYC).", "Our DFT code, HSE06 single point with band energies, 2 runs (16 atoms, 72 k-points): 4.1 min (bands at 5 k-points) and 4.9 min (bands at 7 k-points) on 16 vCPUs (AMD EPYC).", "Our DFT code, r²SCAN single point with band energies (16 atoms, 96 k-points, bands at 4 k-points): 7 s on 16 vCPUs (AMD EPYC).", "Our DFT code, r²SCAN DFPT permittivity and Born charges with their ground state (16 atoms, 45 k-points): 2.4 min on 16 vCPUs (AMD EPYC).", "Our DFT code, r²SCAN DFPT Γ-point phonons with their ground state (16 atoms, 45 k-points): 44 s on 16 vCPUs (AMD EPYC).", "pydefect, finite-size charge corrections, 22 runs: 2 to 3 s each on 4 vCPUs (AMD EPYC), summing to 55 s.", "Its runs, timed or not, include those on the perfect crystal, and the semilocal search for the defect's structures."]}}